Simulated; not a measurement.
{"formula": "Ba3Sn2", "space_group": "P4_32_12", "property": "electric field gradients and quadrupole couplings", "method": {"name": "r²SCAN", "program": "dft", "known_error": "In our tests on 74 crystals, 83 quadrupole couplings of various elements lay typically 10% from the measured ones, and within 25% four times in five, though small ones can be far off."}, "notes": ["The gradients are for atoms at rest. Vzz is the tensor's principal value of largest size. A coupling is the size of eQVzz/h, for the isotope's tabulated quadrupole moment Q (Stone, IAEA, INDC(NDS)-0833, 2021). A site's number counts its element's sites in the structure's order.", "Spin–orbit coupling is left out, which can move the gradients at and beside Sn. In our tests it moved some heavy elements' by next to nothing, and Bi's in Bi₂Se₃ by over half."], "caution": "Some of these results are doubtful; see the notes after them.", "structure": {"cell": {"a": 6.68, "c": 18.02}, "sites": [["Ba", "4a", 0.1766, 0.1766, 0], ["Ba", "8b", 0.0835, 0.341, 0.3861], ["Sn", "8b", 0.0852, 0.1723, 0.7974]], "relaxed_in": "r²SCAN", "starting_structure": "a calculated one from the Materials Project"}, "values": {"sites": {"Ba1": {"Vzz_1e21_V_per_m2": -9.74, "asymmetry": 0.04, "Vzz_axis": "at 81° to its shortest bond (to Ba)", "isotope": "137Ba", "quadrupole_coupling_size_MHz": 55.6, "highest_NQR_line_MHz": 27.8}, "Ba2": {"Vzz_1e21_V_per_m2": -8.51, "asymmetry": 0.95, "Vzz_axis": "at 34° to its shortest bond (to Sn)", "isotope": "137Ba", "quadrupole_coupling_size_MHz": 48.5, "highest_NQR_line_MHz": 27.7}, "Sn": {"Vzz_1e21_V_per_m2": 15.2, "asymmetry": 0.24}}}, "ground_state": {"method": "r²SCAN", "program": "dft", "energy_above_hull_meV_per_atom": 0, "magnetic_order": "none"}, "notes_on_the_results": {"notes": ["Where the asymmetry is near 1, Vzz's sign and axis say little.", "The remaining notes are on the crystal's structure and ground state.", "At its size, the gap in r²SCAN is typically 20 to 40% too narrow, by our tests, and can be under half the real one."]}, "run_times": {"this_property": ["r²SCAN single point with electric field gradients (20 atoms, 50 k-points): 44 s on 4 vCPUs (AMD EPYC)."]}}